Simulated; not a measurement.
{"formula": "C8H10MnN4O6", "space_group": "P2_1/c", "property": "effective masses", "method": {"name": "r²SCAN+rVV10 without spin–orbit coupling or phonons, as the bare bands' conductivity masses, averaged over each edge's carriers at 300 K", "program": "The DFT code and BoltzTraP2 26.3.1"}, "notes": ["A carrier's mass is the harmonic mean over directions.", "The distance to the next band is the least at one k-point, among the states within 0.1 eV of the edge.", "The moments are held in their order, which a real crystal may have lost at 300 K. Another order, even of nearly the same energy, can halve or double a heavy mass.", "Values are capped at 50 mₑ. A heavier mass is only rough, and the interpolation's noise can make it far too light.", "Coordinates of k are in the reciprocal axes of the conventional cell.", "The remaining notes are on the crystal's structure and ground state.", "Without a U, the gap in r²SCAN+rVV10 of a compound with moments on an open d shell can be several times too narrow.", "r²SCAN+rVV10 can choose the wrong magnetic order, or give one to a crystal that really has none."], "caution": "Some of these results are doubtful; see the notes after them.", "values": {"electron_mass_mₑ": 5.8, "electron_masses_by_direction_mₑ": {"at 4° from a": 2.5, "at 4° from the normal to the ab plane": 12, "along b": 25}, "electron_density_of_states_mass_mₑ": 7.0, "effective_density_of_conduction_states_at_300_K_per_cm3": 4.6e+20, "conduction_bottom_at": "zone-boundary point k = (0.5, 0, 0)", "distance_to_the_next_conduction_band_of_its_spin_eV": 0.0, "hole_mass_mₑ": 14, "hole_masses_by_direction_mₑ": {"along a": 4.5, "normal to the ab plane": "over 50", "along b": "over 50"}, "hole_density_of_states_mass_mₑ": 10, "effective_density_of_valence_states_at_300_K_per_cm3": 8.1e+20, "valence_top_at": "Γ", "distance_to_the_next_valence_band_of_its_spin_eV": 0.12}, "structure": {"cell": {"a": 5.046, "b": 11.635, "c": 9.096, "beta": 98.35}, "sites": [["Mn", "2a", 0, 0, 0], ["C", "4e", 0.0169, 0.2482, 0.9105], ["C", "4e", 0.0582, 0.6357, 0.0871], ["C", "4e", 0.2166, 0.1904, 0.8311], ["C", "4e", 0.2404, 0.6319, 0.988], ["O", "4e", 0.2424, 0.0822, 0.8513], ["O", "4e", 0.3096, 0.0255, 0.1899], ["O", "4e", 0.3488, 0.2508, 0.2527], ["N", "4e", 0.1134, 0.6857, 0.4985], ["N", "4e", 0.2669, 0.7395, 0.9384], ["H", "4e", -0.0084, 0.5652, 0.1492], ["H", "4e", 0.3381, 0.1062, 0.221], ["H", "4e", 0.3484, 0.5624, 0.9456], ["H", "4e", 0.3882, 0.7386, 0.362], ["H", "4e", 0.4834, 0.5124, 0.6844]], "relaxed_in": "r²SCAN+rVV10", "starting_structure": "a measured one from the Crystallography Open Database"}, "ground_state": {"method": "r²SCAN+rVV10", "program": "dft", "energy_above_hull_meV_per_atom": 177, "magnetic_order": "antiferromagnetic", "kind_of_order_is_decided_in_this_method": false}, "notes_on_the_results": {"notes": ["Holes, whose edge lies at Γ: 4.53 mₑ along a, 1300 normal to the ab plane and 1700 along b, with a harmonic mean of 13.5. Their density-of-states mass, with all bands and valleys, is 10.1 mₑ. At the edge's own wavevector, the next band of its spin lies 0.26 eV lower. Among the states within 0.1 eV of the edge, that vertical distance falls to about 0.12 eV.", "HSE06 puts the conduction bottom at zone-boundary point k = (0.5, 0.5, 0), so the electrons' masses may differ from these.", "The gap of these bands, 2.20 eV, is well under HSE06's, 3.99, so their edges may be other states than the real ones, or have other shapes.", "The remaining notes are on the crystal's structure and ground state.", "Its volume ends 7% smaller than in the measured structure from which it began. The calculation leaves out thermal and zero-point expansion.", "The magnetic order is undecided, since the lowest states are too close to rank with confidence.", "The gap depends on the order: in r²SCAN+rVV10 and on the same k-points, another state, with a net moment of 5.0 μB per formula unit, has a gap that is 0.07 eV narrower."], "on_the_method": {"known_error": "We have no test on magnets or on crystals of molecules or on bands as narrow as its electrons' and holes', whose masses depend strongly on the functional, and whose real carriers often hop as small polarons."}}, "run_times": {"this_property": ["r²SCAN+rVV10 single point with band energies, 5 runs (58 atoms, 84 k-points, spin-polarised): from 29 s (bands at 29 k-points) to 3.4 min (bands at 300 k-points) on 16 vCPUs, summing to 11 min.", "BoltzTraP2, band interpolation and Boltzmann transport (58 atoms, 12 bands, 344 irreducible k-points): 8 s on 4 vCPUs (AMD EPYC).", "Together these used 3.0 vCPU-hours."]}}